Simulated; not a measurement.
{"conductor": "Cu (fcc)", "boundary": "Σ5 (001) twist boundary", "disorientation_deg": 36.9, "series": ["The resistance of grain boundaries in Cu (fcc): twist on (001)", "The resistance of the Σ5 (001) twist boundary in cubic conductors"], "method": "Landauer transmission at zero bias between two semi-infinite perfect crystals, from plane-wave PAW DFT in our DFT code, in r²SCAN, PBEsol and LAK (the meta-GGA of Lebeda, Aschebrock and Kümmel), all on one structure. The junction's potential comes from a slab of 140 atoms, with about 15 Å or more of each crystal, k-points that span 38 Å or more, a Gaussian smearing of 0.1 eV and no search for lower electronic states. The program then solved that slab again with Fermi–Dirac occupations at 300 K, on k-points that it chose for an error of 1% in the resistance (676 inequivalent ones in r²SCAN, where the table of runs counts the first run's). Each crystal's potential comes from a bulk run of its own. The plane waves fade out smoothly around 450 eV in r²SCAN, 360 eV in PBEsol and 570 eV in LAK. The conductance per area, G, is averaged over the electrons' energies at 300 K, with the atoms at rest, and is summed over 1,216 inequivalent k-points in r²SCAN, which the program refined. With G₁ and G₂ the perfect crystals' ballistic conductances, the specific resistance is 1/G − (1/G₁ + 1/G₂)/2, a formula that takes the arriving electrons' directions to be randomised. 1 fΩ m² is 10⁻¹⁵ Ω m².", "structure_found_by": "The clean boundary is flat, ordered and at 0 K. 11,328 trials on interatomic potentials, ranked by the learned potential PET-MAD, proposed its forms. r²SCAN relaxed the best in a periodic bicrystal, whose boundaries are about 14 Å apart, and this is the lowest that ended soundly, or the simplest that ties with it. It was then set between two perfect crystals at r²SCAN's lattice, which were held at the offset of that bicrystal's grains, and r²SCAN relaxed the 22 Å between them again, in a slab with about 7 Å or more of each.", "tests": "On 15 ordered grain boundaries in 11 conductors, 25 Å of each crystal in the slab changed the resistance by at most 0.5%. Relaxing a region about 10 Å thicker around each of those boundaries changed its resistance by at most 2%. As a second code, SIESTA with TBtrans repeated 200 of our smaller ordered boundaries in PBEsol, on the same structures and by the same formula. Of those, 95 had a guest, and 183 were drawn at random. It gave no result on 2 more. Our DFT code's whole resistance differed from SIESTA's by a median 1.3%, and by at most 20%.", "lab_check": "This method missed its lab check. As a share of what measured polycrystals show for each boundary crossed, which is itself uncertain by up to twofold, the median resistance of clean coincidence boundaries was about 90% in Al, 20% in Cu and 20% in Ni. Against less certain measurements it was about 50% in Au and 80% in Mo. Aluminium's coherent twin resisted 9 times as much as in its one measurement, in each of two programs. Earlier studies by this method missed too, as real boundaries in bulk metals resisted more than the calculated ones.", "results": {"r²SCAN": {"specific_resistance_fOhm_m2": 0.158, "conductance_per_fOhm_m2": 0.9424, "perfect_crystal's_ballistic_conductance_per_fOhm_m2": 1.11, "percent_of_channels_reflected": 14.9, "percent_that_must_reflect_for_want_of_a_channel_at_the_same_wavevector_of_this_cell": 5.0, "program's_estimate_of_the_k_sum's_error_in_the_conductance_percent": 0.4}, "PBEsol": {"specific_resistance_fOhm_m2": 0.16, "conductance_per_fOhm_m2": 0.943, "perfect_crystal's_ballistic_conductance_per_fOhm_m2": 1.11, "percent_of_channels_reflected": 15.1, "percent_that_must_reflect_for_want_of_a_channel_at_the_same_wavevector_of_this_cell": 5.0, "program's_estimate_of_the_k_sum's_error_in_the_conductance_percent": 0.3}, "LAK": {"specific_resistance_fOhm_m2": 0.156, "conductance_per_fOhm_m2": 0.9418, "perfect_crystal's_ballistic_conductance_per_fOhm_m2": 1.1, "percent_of_channels_reflected": 14.7, "percent_that_must_reflect_for_want_of_a_channel_at_the_same_wavevector_of_this_cell": 5.0, "program's_estimate_of_the_k_sum's_error_in_the_conductance_percent": 0.3}}, "range_across_methods_as_percent_of_their_mean": 2.3, "resistivity_that_one_such_boundary_across_a_line_every_10_nm_would_add_uOhm_cm": {"r²SCAN": 1.58, "PBEsol": 1.6, "LAK": 1.56}, "the_boundary": {"about": "In r²SCAN, for the clean boundary in the periodic bicrystal. A bond joins atoms within 3.05 Å. An atom is disturbed if its neighbours lie, as a root mean square, over a tenth of the shortest bond from their places in either grain.", "lattice_constants_A": [3.576, 3.576, 3.576], "energy_J_m2": 0.824, "excess_volume_A3_per_A2": 0.3, "repeat's_area_A2": 32.0, "the_boundary's_plane_is": "no mirror or glide plane", "disturbed_atoms_per_nm2": 31.3, "net_bonds_missing_per_nm2": 25.0, "shortest_distances_A": {"bicrystal": {"Cu–Cu": 2.35}, "bulk": {"Cu–Cu": 2.53}}}, "its_electrons": {"method": "r²SCAN", "percent_reflected_at_0.15_eV_below_the_Fermi_level_at_it_and_0.15_eV_above": [13, 15, 17], "least_and_most_Bader_charge_e": {"between_the_crystals": {"Cu": [-0.01, 0.03]}, "in_the_lower_crystal": {"Cu": 0.0}}}, "structure": {"repeat_in_the_plane_A": [[5.6536, 0.0, 0.0], [0.0, 5.6536, 0.0]], "lower_crystal": {"fills_the_heights_below_A": 2.831, "vectors_A": [[-1.1307, 2.2614, 0.0], [-2.2614, -1.1307, 0.0], [1.6961, -0.5654, 1.7878]], "atoms_A": [["Cu", 1.413, 4.24, 5.513]]}, "atoms_between_A": [["Cu", 5.371, 4.806, 3.727], ["Cu", 3.11, 3.676, 3.727], ["Cu", 0.848, 2.545, 3.727], ["Cu", 4.241, 1.414, 3.727], ["Cu", 1.979, 0.283, 3.727], ["Cu", 1.413, 4.242, 5.519], ["Cu", 4.807, 3.111, 5.519], ["Cu", 2.544, 1.98, 5.516], ["Cu", 0.282, 0.848, 5.519], ["Cu", 3.676, 5.371, 5.519], ["Cu", 4.24, 1.414, 7.305], ["Cu", 1.978, 0.285, 7.305], ["Cu", 0.849, 2.547, 7.305], ["Cu", 3.111, 3.676, 7.305], ["Cu", 5.371, 4.807, 7.316], ["Cu", 2.545, 1.981, 9.086], ["Cu", 3.667, 5.374, 9.096], ["Cu", 1.422, 4.242, 9.096], ["Cu", 4.805, 3.103, 9.096], ["Cu", 0.283, 0.858, 9.096], ["Cu", 5.37, 4.808, 10.833], ["Cu", 0.873, 2.537, 10.896], ["Cu", 3.101, 3.653, 10.896], ["Cu", 1.989, 0.31, 10.897], ["Cu", 4.216, 1.425, 10.898], ["Cu", 1.391, 4.311, 12.627], ["Cu", 4.876, 3.134, 12.63], ["Cu", 0.215, 0.829, 12.63], ["Cu", 3.695, 5.304, 12.633], ["Cu", 2.546, 1.985, 12.851], ["Cu", 5.374, 4.819, 14.564], ["Cu", 0.87, 1.5, 14.783], ["Cu", 2.051, 3.671, 14.785], ["Cu", 3.044, 0.322, 14.786], ["Cu", 4.22, 2.493, 14.788], ["Cu", 1.391, 5.379, 16.517], ["Cu", 0.276, 3.152, 16.518], ["Cu", 4.818, 0.841, 16.518], ["Cu", 3.702, 4.267, 16.519], ["Cu", 2.545, 1.996, 16.582], ["Cu", 3.112, 0.293, 18.319], ["Cu", 1.98, 3.701, 18.319], ["Cu", 4.25, 2.562, 18.319], ["Cu", 0.842, 1.431, 18.319], ["Cu", 5.373, 4.824, 18.329], ["Cu", 2.546, 1.997, 20.099], ["Cu", 3.678, 4.258, 20.11], ["Cu", 1.415, 5.39, 20.11], ["Cu", 4.807, 0.866, 20.11], ["Cu", 0.286, 3.128, 20.11], ["Cu", 4.242, 2.562, 21.896], ["Cu", 3.11, 0.302, 21.896], ["Cu", 1.982, 3.693, 21.896], ["Cu", 0.851, 1.434, 21.896], ["Cu", 5.373, 4.824, 21.899], ["Cu", 0.285, 3.128, 23.688], ["Cu", 4.808, 0.868, 23.688], ["Cu", 3.677, 4.259, 23.688], ["Cu", 2.546, 1.998, 23.689], ["Cu", 1.416, 5.39, 23.688]], "upper_crystal": {"fills_the_heights_above_A": 24.584, "vectors_A": [[-2.2614, 1.1307, 0.0], [-1.1307, -2.2614, 0.0], [1.6961, 0.5654, 1.7878]], "atoms_A": [["Cu", 2.546, 1.998, 20.115]]}}, "run_times": ["r²SCAN relaxation between two leads, in our DFT code (100 atoms): 19 s on one H200.", "r²SCAN transmission in our DFT code (140 atoms): 1,991 s on one H200.", "PBEsol transmission in our DFT code (140 atoms): 1,297 s on one H200.", "LAK transmission in our DFT code (140 atoms): 3,343 s on one H200."]}